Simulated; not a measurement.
{"formula": "Ca3TeO6", "space_group": "P2_1/c", "property": "point defect", "of": {"defect": "interstitial Te"}, "method": {"name": "r²SCAN supercell at one k-point, searched from several starting structures in PBEsol, corrected for its size, and set against HSE06's band edges", "program": "VASP 6.6.1, with our DFT code for the band edges and the permittivity, and pydefect 0.10.1 for the correction", "known_error": "This sort of defect wasn't checked systematically, but donors' levels deeper than 0.1 eV were 0.4 eV from measured ones on average, and anion vacancies' 0.6 eV; formation energies were 0.5 eV off for Schottky and Frenkel pairs, nearly all in halides, and a like calculation of neutral oxygen vacancies was 0.8 eV off."}, "notes": ["Charges from +4 to −2 were calculated, in a supercell of 80 atoms whose images lie 11.1 Å apart. There, at one mean-value k-point, away from Γ, VASP relaxed 23 defect structures with PBEsol, and then, with r²SCAN, the best at each charge that the defect held. A relaxation stops, often at its first step in the second functional, once it is predicted to gain under 4 meV more in the first or 8 meV in the second, and that gain is counted. One that runs out of steps may have up to 50 meV left. The size correction (after Kumagai and Oba) uses a static permittivity of 11.5 to 17.8 by axis.", "Each charge's spin was chosen at a k-point that splits degenerate levels, and in PBEsol unless another came close there, so a higher one may be the true one. Only its likeliest places were calculated, so a lower one may have been missed. Only the nearest neighbours are listed, so longer bonds may be left out.", "The remaining notes are on the crystal's structure and ground state.", "The gap in r²SCAN is typically 20 to 30% too narrow, by our tests."], "caution": "Some of these results are doubtful; see the notes after them.", "values": {"stable_charges": null, "transition_levels": null, "formation_energy_with_fermi_level_at_valence_band_top_eV": null, "formation_energy_with_fermi_level_in_mid_gap_eV": null}, "structure": {"cell": {"a": 5.566, "b": 5.812, "c": 9.742, "beta": 124.55}, "sites": [["Ca", "2a", 0, 0, 0], ["Ca", "4e", 0.2288, 0.0549, 0.745], ["Te", "2d", 0.5, 0, 0.5], ["O", "4e", 0.1689, 0.1784, 0.4505], ["O", "4e", 0.26, 0.7258, 0.43], ["O", "4e", 0.3885, 0.0542, 0.2752]], "relaxed_in": "r²SCAN", "starting_structure": "a calculated one from the Materials Project"}, "ground_state": {"method": "r²SCAN", "program": "our DFT code", "energy_above_hull_meV_per_atom": 0, "magnetic_order": "none"}, "notes_on_the_results": {"notes": ["The band edges are HSE06's, by our DFT code, 5.5 eV apart. Aligned by the mean electrostatic potential, HSE06's valence-band top lies 0.82 eV below r²SCAN's, and its conduction-band bottom 0.32 eV above r²SCAN's, whose gap is 4.31 eV with the supercell's settings. These values leave out spin–orbit coupling, which hardly changes the ground state's gap. Unless it is said below, a deep level stays put while those edges move, so its depth changes by that edge's shift.", "The defect's levels aren't settled, since at a charge of +1 the whole cell rearranged. Started from the same rearrangement, the perfect supercell gains nothing that matters in PBEsol, so the rearrangement is the defect's own, and reaches too far for this cell.", "The study goes on without counting those runs of the defect, so none of the numbers below is settled. As the Fermi level rises through the gap, the defect's charge goes from +4 to +2, then 0, then −1, then −2. (+4/+2) lies 2.15 eV above the valence-band top and 3.31 eV below the conduction-band bottom. It takes more than one electron at once (negative U), and there the charge +3 lies 0.56 eV higher. (+2/0) lies 2.94 eV above the valence-band top and 2.51 eV below the conduction-band bottom. It takes more than one electron at once (negative U), and there the charge +1 lies 1.17 eV higher. (0/−1) lies 4.45 eV above the valence-band top and 1.00 eV below the conduction-band bottom. (−1/−2) lies 5.30 eV above the valence-band top and 0.16 eV below the conduction-band bottom.", "At a charge of +4, it has 5 O at 1.97 to 2.22 Å, and one Ca atom has moved 1.5 Å away from it. At a charge of +2, it has 4 O at 1.87 to 2.25 Å, and 2 Ca atoms have moved 0.9 to 1.0 Å away from it. At a charge of 0, it has 1 O at 1.90 Å, and one Ca atom has moved 1.2 Å away from it. At a charge of −1, with one unpaired electron and 62% of the atoms' spin on one Te and one O, it has 1 O at 2.04 Å, and one Ca atom has moved 1.2 Å away from it. At a charge of −2, it has 2 O at 1.95 Å, and one Ca atom has moved 1.2 Å away from it.", "Formation energy, not settled: 6.48 eV with the Fermi level in mid-gap (−3.26 eV at the valence-band top and 5.75 eV at the conduction-band bottom), under the conditions of growth that favour the defect most, with a chemical potential, counted from the element at 0 K, of 0.00 eV for Te, in equilibrium with elemental Te. Under the conditions that favour it least, it costs 3.56 eV more. Where the energy is below zero, the defect would form until it had moved the Fermi level.", "At a charge of −1 the defect can capture a hole from the valence-band top, which frees 4.45 eV. Its luminescence isn't settled, since its levels aren't, so these numbers are only for information. The atoms then move, by 4.0 amu^½ Å in mass-weighted distance, and give 1.16 eV to phonons, so the emission peaks at 3.29 eV. Of that relaxation, 0.41 eV is the correction for the cell's size, mostly for the ions' polarisation beyond it. The motion and its forces are only those within the cell. By the forces that set off that motion, the phonons' mean energy is 54 meV, and so the Huang–Rhys factor is 21. That makes the band 0.59 eV wide at half its height in the cold, and 0.67 eV at 300 K. The two states' parabolas cross 2.3 eV up, which is the classical barrier to capture without light. Any error in HSE06's gap passes into these energies.", "At a charge of +1 and −2 at least one starting structure didn't settle, or rearranged the whole cell, and is left out. That near the conduction-band bottom, and at so high a charge, (−1/−2) may not lie in the gap at all, given the error of the correction for the cell's size. The search stops at a charge of +4, though the defect has more electrons to lose. So a level may be missing, and the formation energy too high where the Fermi level is low.", "These further numbers aren't settled. Another state at a charge of +1 isn't counted, since the whole cell rearranged. If it is counted, then by r²SCAN's own states, at +4, +3, +2, +1, 0, −1 and −2, the uncounted state at a charge of +1 misses being stable by 0.10 eV.", "Another form of this crystal is 2 meV per atom lower, so this one may be unstable to a distortion that this supercell can't hold."]}, "run_times": {"this_property": ["Our DFT code, r²SCAN single point (20 atoms, 36 k-points): 16 s on 4 vCPUs (AMD EPYC).", "Our DFT code, HSE06 single point with band energies (20 atoms, 24 k-points, bands at 5 k-points): 96 s on 16 vCPUs (AMD EPYC).", "Our DFT code, r²SCAN single point with band energies (20 atoms, 72 k-points, bands at 4 k-points): 18 s on 4 vCPUs (AMD EPYC).", "Our DFT code, r²SCAN DFPT Γ-point phonons, permittivity and Born charges with their ground state (20 atoms, 36 k-points, further k-points of its own for the field's response): 42 s on 16 vCPUs (AMD EPYC).", "pydefect, finite-size charge corrections, 27 runs: 2 to 3 s each on 4 vCPUs, summing to 68 s.", "Its runs, timed or not, include those on the perfect crystal, and any on an element, but not those behind its hull of competing phases."]}}